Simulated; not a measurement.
{"formula": "Cr3Pd12Au", "space_group": "P4/mmm", "property": "Bader charges", "method": {"name": "r²SCAN, with Bader's analysis of the density", "program": "our DFT code", "known_error": "In our tests on over 100 crystals, our DFT code's and VASP's mean charges of an element differed by 0.01 e in the median, and by about 0.3 e at most, in perchlorates, where our DFT code's match a calculation with all the electrons."}, "notes": ["Sites are numbered by element in the order of the structure's list, and are given only where an element's atoms differ by 0.05 e or more.", "A Bader charge is not an oxidation state: in a salt it's usually smaller, and in an alloy it also counts how the atoms share the space.", "Our own script averages the atoms' charges, and gives any maximum of the density on a bond between two like atoms of a non-metal or metalloid to those atoms.", "Electrons between the atoms, as in an electride, count as an atom's unless the density has a maximum there.", "The values leave out spin–orbit coupling.", "The remaining notes are on the crystal's structure and ground state.", "r²SCAN puts the magnetic metals Cr, Fe and Co too low in energy beside many of their compounds, so one that has been made can seem unstable, most of all where that element is among its competing phases.", "r²SCAN can give a metal moments that are too large, or that the real one lacks, and can choose the wrong order."], "structure": {"cell": {"a": 3.907, "c": 15.655}, "sites": [["Cr", "1a", 0, 0, 0], ["Cr", "2g", 0, 0, 0.2481], ["Pd", "1c", 0.5, 0.5, 0], ["Pd", "1d", 0.5, 0.5, 0.5], ["Pd", "2h", 0.5, 0.5, 0.2463], ["Pd", "4i", 0, 0.5, 0.1238], ["Pd", "4i", 0, 0.5, 0.3692], ["Au", "1b", 0, 0, 0.5]], "relaxed_in": "r²SCAN", "starting_structure": "a calculated one from the Alexandria database"}, "values": {"mean_charges_e": {"Cr": 1.04, "Pd": -0.24, "Au": -0.18}, "charges_of_unlike_sites_e": {"Pd1": -0.33, "Pd2": 0.02, "Pd3": -0.31, "Pd4": -0.34, "Pd5": -0.16}, "mean_basin_volumes_Å3": {"Cr": 10.6, "Pd": 15.8, "Au": 17.3}}, "ground_state": {"method": "r²SCAN", "program": "our DFT code", "energy_above_hull_meV_per_atom": 1, "magnetic_order": "antiferromagnetic"}, "run_times": {"this_property": ["Our DFT code, r²SCAN single point with Bader charges (32 atoms, 324 k-points, spin-polarised): 4.5 min on 16 vCPUs (Intel Xeon)."]}}